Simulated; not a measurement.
{"formula": "AcSnRuO6", "space_group": "P-31c", "property": "Mössbauer parameters", "of": {"nucleus": "99Ru"}, "method": {"name": "r²SCAN", "program": "dft", "known_error": "In our tests its isomer shifts missed 11 measured ones by 0.06 mm/s on average, of a range of 1.9."}, "notes": ["The parameters are for atoms at rest. Velocities are for the γ ray of 89.4 keV. The coupling is eQVzz, for the excited level's tabulated quadrupole moment Q of +231 mb (Stone, IAEA, INDC(NDS)-0833, 2021).", "The hyperfine field rests on the calculated magnetic order, leaves out its orbital and dipolar parts, which can be as large, and isn't given as a value. In our tests on two oxides, with parallel spins, it was 0.9 and 2.9 times the measured one.", "The isomer shift is against Ru metal, from the density at the nucleus by a straight line that is fitted to the measured shifts of 11 sites. Four of those are complex ions, which we calculated in salts of our own choice. We haven't compared this nucleus's calculated couplings with measured ones.", "Spin–orbit coupling is left out, which can move the gradients at and beside Sn. In our tests it moved some heavy elements' by next to nothing, and Bi's in Bi₂Se₃ by over half.", "The gradients are those of the magnetic state, whose order, uneven filling of the orbitals or slight distortion can give a site a gradient or an asymmetry that the structure's symmetry forbids.", "The gradient at Ru depends on how its open d shell is filled, which spin–orbit coupling, left out here, can change. In our tests on four salts of Fe with nearly degenerate d orbitals, the splittings were mostly 1.6 to 3 times too large.", "The remaining notes are on the crystal's structure and ground state.", "The magnetic orders were compared without spin–orbit coupling, which is strong on Ru, and can change which is lowest.", "r²SCAN can choose the wrong magnetic order, or give one to a crystal that really has none."], "caution": "The crystal's structure or ground state is in some doubt; see the notes after the results.", "values": {"sites": {"Ru": {"isomer_shift_mm_per_s": 0.07, "quadrupole_coupling_mm_per_s": 0.07, "Vzz_1e21_V_per_m2": 0.85, "asymmetry": 0.3, "Vzz_axis": "at 51° to its shortest bond (to O)", "contact_hyperfine_field_T": null}}}, "structure": {"cell": {"a": 5.326, "c": 10.699}, "sites": [["Ac", "2b", 0, 0, 0], ["Sn", "2c", "1/3", "2/3", 0.25], ["Ru", "2d", "2/3", "1/3", 0.25], ["O", "12i", 0.0153, 0.3817, 0.6464]], "relaxed_in": "r²SCAN", "starting_structure": "a calculated one from the Alexandria database"}, "ground_state": {"method": "r²SCAN", "program": "dft", "energy_above_hull_meV_per_atom": 0, "magnetic_order": "antiferromagnetic"}, "notes_on_the_results": {"notes": ["At Ru the calculation gives a contact hyperfine field of size 49.6 T.", "By Löwdin's projections, Ru's d orbitals hold 5.92 electrons, and dxy + dx²−y² − (dxz + dyz)/2 − dz² is +0.03, with z along the axis of Vzz. These counts move charge from anions to cations, so they compare only between sites with like neighbours, and to about 0.03 electron. A positive imbalance makes Vzz more positive, but uneven p orbitals, which aren't counted, often outweigh it.", "The remaining notes are on the crystal's structure and ground state.", "Without a U, the gap in r²SCAN of a compound with moments on an open d shell can be several times too narrow."]}, "run_times": {"this_property": ["r²SCAN single point with electric field gradients (36 atoms, 96 k-points, spin-polarised): 2.0 min on 16 vCPUs (Intel Xeon).", "r²SCAN single point (36 atoms, 96 k-points, spin-polarised): 2.7 min on 16 vCPUs (Intel Xeon).", "Together these used 76 vCPU-minutes."]}}